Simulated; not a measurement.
{"formula": "KRhSeS", "space_group": "R3m", "property": "electric field gradients and quadrupole couplings", "method": {"name": "r²SCAN", "program": "dft", "known_error": "In our tests on 74 crystals, 83 quadrupole couplings of various elements lay typically 10% from the measured ones, and within 25% four times in five, though small ones can be far off."}, "notes": ["The gradients are for atoms at rest. Vzz is the tensor's principal value of largest size. A coupling is the size of eQVzz/h, for the isotope's tabulated quadrupole moment Q (Stone, IAEA, INDC(NDS)-0833, 2021).", "The remaining notes are on the crystal's structure and ground state.", "The gap in r²SCAN is typically 20 to 30% too narrow, by our tests."], "structure": {"cell": {"a": 3.747, "c": 21.329}, "sites": [["K", "3a", 0, 0, 0], ["Rh", "3a", 0, 0, 0.1607], ["Se", "3a", 0, 0, 0.5523], ["S", "3a", 0, 0, 0.7731]], "relaxed_in": "r²SCAN", "starting_structure": "a calculated one from the Alexandria database"}, "values": {"sites": {"K": {"Vzz_1e21_V_per_m2": -3.34, "asymmetry": 0.0, "Vzz_axis": "along c (towards a neighbouring Rh)", "isotope": "39K", "quadrupole_coupling_size_MHz": 4.87, "highest_NQR_line_MHz": 2.44}, "Rh": {"Vzz_1e21_V_per_m2": 2.22, "asymmetry": 0.0}, "Se": {"Vzz_1e21_V_per_m2": -7.84, "asymmetry": 0.0}, "S": {"Vzz_1e21_V_per_m2": -4.11, "asymmetry": 0.0, "isotope": "33S", "quadrupole_coupling_size_MHz": 6.89, "highest_NQR_line_MHz": 3.44}}}, "ground_state": {"method": "r²SCAN", "program": "dft", "energy_above_hull_meV_per_atom": 20, "magnetic_order": "none"}, "run_times": {"this_property": ["r²SCAN single point with electric field gradients (4 atoms, 500 k-points): 13 s on 4 vCPUs (Intel Xeon)."]}}